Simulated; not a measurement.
{"series": "Capture at the (-2/-3) level of Pd on a cation's site, in several hosts", "what_changes": "the host", "about": "These values are gathered from the members' own records, and the series may have further members that aren't given here. A pair of members is compared in the methods that have both. The methods disagree on it if two put it in opposite orders, each by more than any stated margin, and it's otherwise too close to tell if one is within that margin. Signs are counted likewise. A percentage is null where the mean size is within the margin. Agreement between methods doesn't show that they're right.", "quantities": [{"quantity": "the level above the valence band, in eV", "methods_and_checks": ["DFT, in supercells of 120 to 224 sites, with the screened hybrid HSE06, r²SCAN with 1/ε∞ of exact exchange (DD-r²SCAN), the middle-range hybrid HISS and plain r²SCAN. Each has its own band edges and its own curves, along the line between the two charges' minima. A small v is a vacancy. HSE06's levels passed their lab check, missing 55 measured ones, mostly in Si, Ge and GaN, by 0.13 eV on average (10% of the gap), while HISS's and r²SCAN's failed it. HSE06's differences within a host missed by 0.14 eV, nearly their own mean size, its only three in oxides were about 0.4 eV too shallow, and no gate oxide or silicon nitride was checked."], "members": [{"member": "Pd_Ga in zinc-blende GaP", "HSE06": 2.01, "DD-r²SCAN": 2.03, "HISS": 2.35, "r²SCAN": 1.69}, {"member": "Pd_Zr in monoclinic ZrO₂", "HSE06": 4.2, "DD-r²SCAN": 4.48, "HISS": 4.77, "r²SCAN": 3.5}, {"member": "Pd_Al in wurtzite AlN", "note": "Its own record has further notes.", "HSE06": 4.43, "DD-r²SCAN": 5.04, "HISS": 5.15, "r²SCAN": 3.81}, {"member": "Pd_Hf in monoclinic HfO₂", "HSE06": 4.41, "DD-r²SCAN": 4.73, "HISS": 4.98, "r²SCAN": 3.65}, {"member": "Pd_Si in β-Si₃N₄", "note": "Its own record has further notes.", "HSE06": 4.01, "r²SCAN": 3.37}, {"member": "Pd_Si in α-quartz SiO₂", "note": "Its own record has further notes. It's outside the gap in r²SCAN."}, {"member": "Pd_Al in α-Al₂O₃", "note": "Its own record has further notes.", "HSE06": 6.62, "DD-r²SCAN": 7.98, "HISS": 7.57, "r²SCAN": 5.81}]}, {"quantity": "the mean of the two charges' relaxation energies, in eV"}, {"quantity": "the classical barrier to capturing an electron, in eV, where the level is in the gap and the curves give one under 2.5", "methods_and_checks": ["DFT, in supercells of 120 to 224 sites, with the screened hybrid HSE06, r²SCAN with 1/ε∞ of exact exchange (DD-r²SCAN), the middle-range hybrid HISS and plain r²SCAN. Each has its own band edges and its own curves, along the line between the two charges' minima. A small v is a vacancy. These missed their lab check: half of 16 in HSE06 were 0.12 to 2.3 eV where the measured activation energy is under 0.09, so a high one doesn't show that the real capture is slow."], "members": [{"member": "Pd_Ga in zinc-blende GaP", "HSE06": 0.01, "DD-r²SCAN": 0.05, "HISS": 0.0, "r²SCAN": 0.0}, {"member": "Pd_Zr in monoclinic ZrO₂", "note": "DD-r²SCAN's rests on an extended curve.", "HSE06": 0.01, "DD-r²SCAN": 0.01, "HISS": 0.0, "r²SCAN": 0.04}, {"member": "Pd_Al in wurtzite AlN", "note": "Its own record has further notes.", "HSE06": 0.04, "r²SCAN": 0.03}, {"member": "Pd_Hf in monoclinic HfO₂", "HSE06": 0.0, "DD-r²SCAN": 0.05, "HISS": 0.0, "r²SCAN": 0.01}, {"member": "Pd_Si in β-Si₃N₄", "note": "Its own record has further notes. HSE06's is not found, as the level stops moving."}, {"member": "Pd_Si in α-quartz SiO₂", "note": "Its own record has further notes. "}, {"member": "Pd_Al in α-Al₂O₃", "note": "Its own record has further notes.", "HSE06": 0.01, "DD-r²SCAN": 0.03, "HISS": 0.0, "r²SCAN": 0.03}]}, {"quantity": "the classical barrier to capturing a hole, in eV, where the level is in the gap and the curves give one under 2.5", "methods_and_checks": ["DFT, in supercells of 120 to 224 sites, with the screened hybrid HSE06, r²SCAN with 1/ε∞ of exact exchange (DD-r²SCAN), the middle-range hybrid HISS and plain r²SCAN. Each has its own band edges and its own curves, along the line between the two charges' minima. A small v is a vacancy. These missed their lab check: half of 16 in HSE06 were 0.12 to 2.3 eV where the measured activation energy is under 0.09, so a high one doesn't show that the real capture is slow."], "members": [{"member": "Pd_Ga in zinc-blende GaP", "note": "HSE06's is over 2.5."}, {"member": "Pd_Zr in monoclinic ZrO₂", "note": "HISS's rests on an extended curve."}, {"member": "Pd_Al in wurtzite AlN", "note": "Its own record has further notes. HSE06's is over 2.5."}, {"member": "Pd_Hf in monoclinic HfO₂"}, {"member": "Pd_Si in β-Si₃N₄", "note": "Its own record has further notes. HSE06's is over 2.5."}, {"member": "Pd_Si in α-quartz SiO₂", "note": "Its own record has further notes. HSE06's is over 2.5."}, {"member": "Pd_Al in α-Al₂O₃", "note": "Its own record has further notes. HSE06's is over 2.5."}]}]}